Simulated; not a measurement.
{"formula": "CeMgNi2As2", "space_group": "P-3m1", "property": "magnetic ground state among collinear orders", "method": {"name": "r²SCAN", "program": "dft", "known_error": "On compounds of Ce, Yb and the actinides in our tests, it told rightly whether a magnet has a net moment or is an antiferromagnet in 29 of 41, and gave moments to 30 of 43 that have no magnetic order. Its competing phases and elements may have used any of our builds. Put on one zero, their energies agreed within 0.13 meV per atom in nine of ten, but about one magnetic run in fifty ended in another state."}, "notes": ["The moments are spins alone, and a site's is that within a sphere whose radius is about 0.4 of its atom's shortest bond.", "r²SCAN leaves the 4f electron of trivalent Ce at the Fermi level, which can make an insulator a metal. A partly filled 4f shell has several states in r²SCAN, and a calculation can end in one that is up to 0.1 eV per atom above the lowest.", "r²SCAN can give a metal moments that are too large, or that the real one lacks, and can choose the wrong order.", "The moment on Ce is the spin alone, without the orbital moment, which opposes the spin and is usually larger."], "caution": "Some of these results are doubtful; see the notes after them.", "values": {"magnetic_order": "antiferromagnetic", "kind_of_order_is_decided_in_this_method": true, "net_moment_μB_per_formula_unit": 0.0, "site_moments_μB": {"Ce": [0.84, -0.84]}, "list_of_orders": [{"order": "spins opposed in 2/3 of the Ce–Ce pairs at 4.11 Å, none at 6.92 Å and 1/3 at 7.11 Å", "energy_meV_per_magnetic_atom": -15.4}, {"order": "the ground state's order (spins opposed in 2/3 of the Ce–Ce pairs at 4.11 Å, none at 6.92 Å and 2/3 at 7.11 Å)", "energy_meV_per_magnetic_atom": -14.2}, {"order": "spins opposed in 2/3 of the Ce–Ce pairs at 4.11 Å, all at 6.92 Å and 1/3 at 7.11 Å", "energy_meV_per_magnetic_atom": -14.2}, {"order": "spins opposed in 2/3 of the Ce–Ce pairs at 4.11 Å, all at 6.92 Å and 2/3 at 7.11 Å", "energy_meV_per_magnetic_atom": -13.6}, {"order": "parallel spins", "energy_meV_per_magnetic_atom": 0}]}, "structure": {"cell": {"a": 4.105, "c": 6.925}, "sites": [["Ce", "1a", 0, 0, 0], ["Mg", "1b", 0, 0, 0.5], ["Ni", "2d", "1/3", "2/3", 0.325], ["As", "2d", "1/3", "2/3", 0.7254]], "relaxed_in": "r²SCAN", "starting_structure": "a calculated one from the Alexandria database"}, "ground_state": {"method": "r²SCAN", "program": "dft", "energy_above_hull_meV_per_atom": 23}, "notes_on_the_results": {"notes": ["By their coarse meshes of k-points, the list's energies can be several meV off.", "Spins are opposed in 2/3 of the Ce–Ce pairs at 4.11 Å. The spins form alternating (100) layers, 3.6 Å apart.", "This is the lowest state found from seven collinear starts. The list's distances and energies, per Ce, are from rougher runs with fewer k-points, on the structure relaxed from parallel spins. With the full k-points, and relaxed only where that promised a gain, this state lies 17.1 meV per Ce below parallel spins. Relaxing this order promised next to no gain, so its structure is the one to which the parallel start relaxed. The order that is lowest in the list ends 1.6 meV per Ce above this one. The list leaves out further states, from −9.7 up."]}}